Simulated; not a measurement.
{"formula": "Ti2V3Ru", "space_group": "R-3m", "property": "optical response and colour of a metal", "method": {"name": "r²SCAN", "program": "dft", "known_error": "In our tests on 21 metals, its reflectance near 633 nm missed the measured one by 4 percentage points in the median, but by 19 to 28 in copper, TiN and AuAl₂, and in an earlier test by 38 in VN."}, "notes": ["The spectrum is that of independent particles, without local fields or spin–orbit coupling. The free electrons' damping isn't calculated, but taken as 0.1 eV. The transitions between bands are smeared by 0.1 eV, and their lifetimes, which would smooth peaks and dips, are left out.", "A reflectance is a flat surface's at normal incidence, and the colour is that of its mirror reflection in daylight. They and ε are means over polarisations. The film is free-standing and has that mean ε, and the sunlight is AM1.5G. The sphere is far smaller than the wavelength, and a value for a range is a mean over photon energy.", "The lowest plasmon is taken as the first energy at which ε₁ rises through zero with an ε₂ under 2, or under 5 if that zero is sharp. The strongest peak of energy loss can lie far higher. Over 8 eV ε₁ often grazes zero, so the plasmon can be many eV wide, and another zero could have counted. Its energy hasn't been tested against measurement."], "values": {"unscreened_plasma_energy_of_free_electrons_eV": 3.41, "least_unscreened_plasma_energy_over_polarisations_eV": 3.28, "polarisation_of_plasmon_and_onset": "none, as they are those of the mean ε", "lowest_plasmon_eV": 10.83, "interband_onset_eV": null, "reflectance_percent": {"450 nm": 58, "550 nm": 60, "633 nm": 68, "650 nm": 68}, "permittivity_at_633_nm": {"ε1": -11, "ε2": 35}, "interband_ε2": {"0.5 eV": 70, "0.75 eV": 63, "1 eV": 47, "1.25 eV": 48, "1.5 eV": 52, "2 eV": 32, "3 eV": 20, "5 eV": 9.9}, "plasmonic_quality_−ε1/ε2_at_633_nm": 0.31, "colour_CIELAB": {"L*": 83, "a*": 5, "b*": 4, "C*": 6}, "sunlight_absorbed_by_an_opaque_piece_percent": 36, "daylight_through_a_10_nm_film_percent": 16, "width_of_hyperbolic_range_eV": 0.0, "absorption_of_a_small_sphere_in_water_um2_per_um3": {"400 to 700 nm": 11, "700 to 1350 nm": 2.7}, "mean_interband_ε2_from_800_to_2500_nm": 54}, "structure": {"cell": {"a": 5.034, "c": 12.107}, "sites": [["Ti", "6c", 0, 0, 0.3752], ["V", "9d", 0.5, 0, 0.5], ["Ru", "3a", 0, 0, 0]], "relaxed_in": "r²SCAN", "starting_structure": "a guess, made by putting other elements into a known structure and scaling its cell"}, "ground_state": {"method": "r²SCAN", "program": "dft", "energy_above_hull_meV_per_atom": 32, "magnetic_order": "none"}, "notes_on_the_results": {"notes": ["The free electrons' plasma energy is 3.41 eV (3.3 across c and 3.6 along c). The mean ε₁ first rises through zero at 0.41 eV, but with an ε₂ of 90 that is too damped to count as a plasmon. The lowest zero that is sharp, or has little loss, is the plasmon at 10.83 eV.", "Up to 8 eV, the mean ε₂ of the transitions between bands has local peaks of 52 at 1.4 eV and 26 at 3.8 eV. It is already over 1 at 0.3 eV, the lowest energy that is looked at, so no onset is given. A clear window, in which it stays under 1 just above the plasmon, is looked for only where the plasmon lies under 5 eV.", "Between 0.5 and 5 eV, a small sphere of it in water absorbs with its most prominent peak at 3.24 eV, where its cross-section for each volume is 20 μm² per μm³ and ε is −3.0 + 17i for the polarisation that absorbs most. By 5 eV that cross-section has risen further, to 43. The sphere's plasmon needs ε₁ near −3.5 and a small ε₂.", "From 3.22 eV to 3.53 eV, ε₁ is negative for one polarisation and positive for another, and that is the widest of several such stretches. But to count as hyperbolic it has to be larger in size than ε₂ in both, and no such range is 0.05 eV wide. Within that stretch it comes nearest at 3.32 eV, where ε is 2.2 + 18i across c and −1.9 + 17i along c."]}, "run_times": {"this_property": ["r²SCAN single point with independent-particle optics (6 atoms, 9×9×9 k-mesh, 98 bands, k·p interpolation between the k-points): 1.9 min on 4 vCPUs (Intel Xeon)."]}}